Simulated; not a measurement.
{"formula": "TiSnS4", "space_group": "P2/m", "property": "orbital make-up of the electronic states", "method": {"name": "r²SCAN+rVV10, with Löwdin's projections of the states", "program": "our DFT code", "known_error": "In our tests on 61 crystals, our DFT code and VASP agreed within 0.05 eV on a centre and 1 point on a share nine times in ten, but another choice of orbitals often changes a share by 10 to 60% of itself, and typically moves a centre by 0.1 eV, or by 0.3 for an early metal's d and 0.7 for a metal's p."}, "notes": ["Our DFT code projects the states on free atoms' orbitals, made orthogonal by Löwdin's method, and our own script averages over energy, so counts and shares are approximate.", "A shell's centre is the mean energy of the middle 80% of its filled states, over all its element's atoms, and its marks are the means around their 10% and 90% points. Its count includes its share of the bonds, so a formally empty shell has one too.", "Energies are from the Fermi level, and states are counted down to −17 eV. A shell may have gaps between its marks, so its centre is a mean and needn't be a level. Weight in a distant band can pull a mark far out, and the centre too.", "Densities of states are of both spins, and are converged to about 5%, except beside narrow peaks and in dips. Those at the Fermi level are averaged over about 0.1 eV, so beside a steep edge they take in its tail.", "The rest of the states lies in shells that aren't named, such as most elements' outer s, or in no orbital, as between the atoms. Most metals' empty p shells aren't projected on, so their neighbours' counts and shares take in part of that weight.", "These states are calculated without spin–orbit coupling, which would split Sn 5p."], "caution": "The crystal's structure or ground state is in some doubt; see the notes after the results.", "structure": {"cell": {"a": 6.24, "b": 3.535, "c": 5.831, "beta": 91.04}, "sites": [["Ti", "1a", 0, 0, 0], ["Sn", "1e", 0.5, 0.5, 0], ["S", "2m", 0.3207, 0, 0.7532], ["S", "2n", 0.1543, 0.5, 0.2406]], "relaxed_in": "r²SCAN+rVV10", "starting_structure": "a calculated one from the Alexandria database"}, "values": {"filled_shells": {"Ti 3d": {"electrons_per_atom": 2.5, "centre_eV": -2.81, "lower_mark_eV": null, "upper_mark_eV": -1.2}, "Sn 5s": {"electrons_per_atom": 1.1, "centre_eV": -8.29, "lower_mark_eV": -14.0, "upper_mark_eV": -5.5}, "Sn 5p": {"electrons_per_atom": 2.0, "centre_eV": null, "lower_mark_eV": null, "upper_mark_eV": -2.4}, "S 3p": {"electrons_per_atom": 4.6, "centre_eV": -2.46, "lower_mark_eV": -4.9, "upper_mark_eV": -0.8}}, "states_at_the_fermi_level_per_eV_per_atom": 0.059, "mean_states_per_eV_per_atom_in_ranges_from_the_fermi_level": {"−1.5 to 0 eV": 0.66, "−0.3 to 0 eV": 0.16, "0 to 0.3 eV": 0.037, "0 to 1.5 eV": 0.35}, "shares_at_the_fermi_level_percent": {"S 3p": 85, "Ti 3d": 8, "Sn 5s": 5, "the rest": 2}, "states_at_the_fermi_level_per_eV_per_atom_of_its_element": {"Ti 3d": 0.028, "Sn 5s": 0.016, "Sn 5p": 0.001, "S 3p": 0.076}}, "ground_state": {"method": "r²SCAN+rVV10", "program": "our DFT code", "energy_above_hull_meV_per_atom": 73, "magnetic_order": "none"}, "notes_on_the_results": {"notes": ["Part of Sn 5p lies far down, among the s bands, which pull its lower mark down to −13.0 eV, and can pull its centre too, which comes out at −6.57 eV, so neither is given as a value.", "Part of Ti 3d lies far down, among the s bands, which pull its lower mark down to −7.8 eV, so that isn't given as a value.", "Within 1.5 eV of the Fermi level the density of states, per eV and atom and averaged over about 0.1 eV, is highest (1.10) at −1.10 eV. Within 1.5 eV of the Fermi level it is lowest (0.034) at +0.10 eV.", "The remaining notes are on the crystal's structure and ground state.", "The ground state's bands, in r²SCAN+rVV10, touch or overlap only slightly, and that functional can close a real gap."]}, "run_times": {"this_property": ["Our DFT code, r²SCAN+rVV10 single point with density of states (6 atoms, 360 k-points, 2,299-point k-mesh for the density of states): 22 s on 16 vCPUs (AMD EPYC)."]}}